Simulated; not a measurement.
{"formula": "C18H48Si4Sn", "space_group": "R3", "property": "effective masses", "method": {"name": "r²SCAN+rVV10 without spin–orbit coupling or phonons, as the bare bands' conductivity masses, averaged over each edge's carriers at 300 K", "program": "The DFT code and BoltzTraP2 26.3.1"}, "notes": ["A carrier's mass is the harmonic mean over directions.", "The distance to the next band is the least at one k-point, among the states within 0.1 eV of the edge.", "A density-of-states mass gives the effective density of states at 300 K, and can lie under the conductivity mass where a band isn't parabolic.", "Spin–orbit coupling on its heavy atoms can change the masses markedly.", "Coordinates of k are in the reciprocal axes of the conventional cell.", "The remaining notes are on the crystal's structure and ground state.", "In a crystal of molecules, the gap in r²SCAN+rVV10 was typically 35 to 45% narrower than by G₀W₀ in our tests."], "caution": "Some of these results are doubtful; see the notes after them.", "values": {"electron_mass_mₑ": 0.97, "electron_masses_by_direction_mₑ": {"in the ab plane": 0.86, "along c": 1.3}, "electron_density_of_states_mass_mₑ": 0.96, "effective_density_of_conduction_states_at_300_K_per_cm3": 2.3e+19, "conduction_bottom_at": "Γ", "distance_to_the_next_conduction_band_eV": 0.55, "hole_mass_mₑ": 28, "hole_masses_by_direction_mₑ": {"in the ab plane": 39, "along c": 18}, "hole_density_of_states_mass_mₑ": 14, "effective_density_of_valence_states_at_300_K_per_cm3": 1.3e+21, "valence_top_at": "near k = (1, 0, 0.11)", "distance_to_the_next_valence_band_eV": 0.0}, "structure": {"cell": {"a": 14.391, "c": 10.905}, "sites": [["Sn", "3a", 0, 0, 0], ["Si", "3a", 0, 0, 0.2364], ["Si", "9b", 0.1868, 0.0629, 0.9066], ["C", "9b", 0.0098, 0.2636, 0.9716], ["C", "9b", 0.0742, 0.8524, 0.2562], ["C", "9b", 0.1224, 0.7326, 0.5996], ["C", "9b", 0.1368, 0.113, 0.2875], ["C", "9b", 0.1651, 0.1098, 0.4221], ["C", "9b", 0.1714, 0.0375, 0.7366], ["H", "9b", 0.006, 0.8927, 0.4842], ["H", "9b", -0.0063, 0.2648, 0.0693], ["H", "9b", 0.0225, 0.5721, 0.2249], ["H", "9b", 0.0483, 0.1826, 0.7165], ["H", "9b", 0.0196, 0.3366, 0.591], ["H", "9b", 0.0326, 0.4626, 0.6266], ["H", "9b", 0.0604, 0.7726, 0.2804], ["H", "9b", 0.0764, 0.6529, 0.5583], ["H", "9b", 0.0938, 0.8652, 0.1585], ["H", "9b", 0.0889, 0.2342, 0.3066], ["H", "9b", 0.1027, 0.7246, 0.6973], ["H", "9b", 0.1219, 0.0667, 0.695], ["H", "9b", 0.1617, 0.4169, 0.3582], ["H", "9b", 0.1681, 0.0373, 0.4446], ["H", "9b", 0.1549, 0.7324, 0.1103], ["H", "9b", 0.1951, 0.1039, 0.2311]], "relaxed_in": "r²SCAN+rVV10", "starting_structure": "a measured one from the Crystallography Open Database"}, "ground_state": {"method": "r²SCAN+rVV10", "program": "dft", "energy_above_hull_meV_per_atom": 69, "magnetic_order": "none"}, "notes_on_the_results": {"on_the_method": {"known_error": "We have no test on crystals of molecules or on bands as narrow as its holes', whose masses depend strongly on the functional, and whose real carriers often hop as small polarons."}}, "run_times": {"this_property": ["r²SCAN+rVV10 single point with band energies, 6 runs (71 atoms, 3×3×3 k-mesh): from 15 s (bands at 1 k-point) to 2.9 min (bands at 320 k-points) on 16 vCPUs (Intel Xeon), summing to 8.7 min.", "BoltzTraP2, band interpolation and Boltzmann transport (71 atoms, 6 bands, 224 irreducible k-points): 2 s on 4 vCPUs (AMD EPYC).", "Together these used 2.3 vCPU-hours."]}}